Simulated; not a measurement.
{"formula": "NdS2", "space_group": "P2_1/c", "property": "electronic permittivity and Born charges", "method": {"name": "HSE06 perturbation theory, with the ions held, on the structure from r²SCAN", "program": "our DFT code", "known_error": "In our tests of HSE06 on 19 crystals without moments, the electronic permittivity was typically 2% from the measured one, and at worst 35% too low, but no tested crystal had 4f in the core."}, "notes": ["The indices and the reflectance, at normal incidence, hold well below the gap and above the vibrations, and the polarisability is by Clausius and Mossotti's relation. A single permittivity is a mean over directions, and the single index and the reflectance follow from the mean electronic permittivity. The principal indices are listed lowest first, and the birefringence is their spread.", "Tensors have x along a and y in the plane of a and b, and a Born tensor is that of the atom at its site's listed position, with a row for each direction of the field. An element's sites are numbered in the structure's order.", "The structure's stability wasn't tested in HSE06.", "The remaining notes are on the crystal's structure and ground state.", "Nd is calculated as trivalent, with its 4f electrons held in the core, so their moment and levels are left out. Its PAW file is pslibrary's, regenerated with an added f projector that was set by agreement with VASP."], "caution": "Some of these results are doubtful; see the notes after them.", "values": {"electronic_permittivity": 7.54, "refractive_index": 2.75, "principal_refractive_indices": [2.616, 2.718, 2.895], "birefringence": 0.279, "reflectance_below_the_gap": 0.217, "electronic_polarisability_Å3_per_formula_unit": 10.9, "electronic_permittivity_tensor": [[6.85, 0, 0.11], [0, 7.39, 0], [0.11, 0, 8.38]], "born_charges_e": [{"site": "Nd", "mean": 4.1, "tensor": [[4.27, 0.36, 0.16], [0.22, 4.02, 0.33], [0.14, 0.03, 4.0]]}, {"site": "S1", "mean": -2.65, "tensor": [[-2.22, -0.04, -0.03], [0.08, -2.83, -0.17], [-0.06, -0.24, -2.89]]}, {"site": "S2", "mean": -1.45, "tensor": [[-2.05, -0.32, -0.13], [-0.31, -1.18, -0.78], [-0.09, -0.91, -1.11]]}]}, "structure": {"cell": {"a": 8.13, "b": 4.052, "c": 8.074, "beta": 90.05}, "sites": [["Nd", "4e", 0.2244, 0.2099, 0.3704], ["S", "4e", 0.1328, 0.7383, 0.1255], ["S", "4e", 0.4973, 0.6545, 0.3928]], "relaxed_in": "r²SCAN", "starting_structure": "a calculated one from the Materials Project"}, "ground_state": {"method": "r²SCAN", "program": "our DFT code", "energy_above_hull_meV_per_atom": 0, "magnetic_order_without_4f_moments": "none"}, "notes_on_the_results": {"notes": ["Where the gap without exact exchange is narrow or closed, as it is here, HSE06's electronic permittivity can be far off.", "The remaining notes are on the crystal's structure and ground state.", "At its size, the gap in r²SCAN is typically 20 to 40% too narrow, by our tests, and can be under half the real one."]}, "run_times": {"this_property": ["Our DFT code, HSE06 single point (12 atoms, 36 k-points): 90 s on 16 vCPUs (AMD EPYC).", "Our DFT code, HSE06 DFPT permittivity and Born charges with their ground state (12 atoms, 36 k-points, 96-point k-mesh for the field's response in a reduced basis, 576-point k-mesh for the sum of the electric susceptibility, 12-point k-mesh for the exact exchange in that response): 32 min on 32 vCPUs (Intel Xeon).", "Together these used 17 vCPU-hours."]}}